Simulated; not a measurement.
{"film": "amorphous Ga–Zn oxide (Ga:Zn = 1:1)", "defect": "an oxygen vacancy", "method": "Plane-wave PAW DFT in VASP 6.6.1, with the potentials In_d, Ga_d_GW, Zn, O and H, at 450 eV, in a periodic amorphous cell of about 72 metal atoms, made self-consistent at the one k-point (¼, ¼, ¼). Each run begins with a rough one in PBEsol, which in a charged cell gives a BRMIX warning, as it starts from neutral atoms. Every run is a single point at a structure that r²SCAN relaxed in our DFT code, in a cell that a learned potential had quenched. A defect's structure is a minimum from a search about one site. It needn't be the lowest there, nor its charge the stable one. The cell has one defect for about 100 O, and a uniform background cancels any charge. Its O are matched to the perfect film's by the least movement, which also names any vacant site, and a distance from the defect is from the nearest of that site and its H. r²SCAN and LAK are meta-GGAs, and HSE06 is a screened hybrid. A shift is a core electron's binding energy, as XPS sees it, less its element's mean in the perfect cell. An initial-state shift has no hole, and is that of the depth of r²SCAN's 1s level, for the metals too. A shift with the hole comes from the cost in total energy of taking an electron from one atom's O 1s, In 3d, Ga 2p or Zn 2p shell and out of the cell, while the valence electrons relax, without spin, and the atoms and the other core electrons are held. That cost less the 1s level's depth is set against its mean over eight O, or two atoms of that metal, drawn at random from the perfect cell, and the difference is added to the initial-state shift. A defect's cell is aligned with the perfect one on the levels of the half of the atoms that lie furthest from the defect. The atoms described are any hydroxyl's O, the nearest metal to any H on metal and, where electrons are trapped, the nearby metal or pair of metals whose spheres gain most s electrons in r²SCAN. Beside an H, those must also match the metals that hold the electrons in our DFT code. If that leaves no O or no metal, the most changed one is added, which is that within 4 Å whose 1s level the defect moves most, up or down. In, Ga and Zn count as bonded to O within 2.65, 2.35 and 2.5 Å, and to H within 2.45, 2.2 and 2.25, and H to O within 1.3.", "film's_making": "The film is modelled by 8 cubic, periodic and stoichiometric cells of 162 atoms, with no surface and no hydrogen of their own. A learned potential cooled each from a melt, at 10 K/ps from 1,900 to 700 K, at no pressure. r²SCAN relaxed the cells to zero pressure, though a cube keeps a shear stress of about 1 GPa, and aged them: it put a vacancy (neutral, and +2) or a proton at each O, or a hydride beside each metal atom, relaxed, undid that and relaxed again, and kept any form that was over 0.04 eV lower with no O–O or metal–metal bond. A wider search can still find lower ones. A sputtered or ALD film isn't made so, and its structure may differ.", "known_errors": "An initial-state shift can have the wrong sign beside a defect: in our first 450 or so defects, r²SCAN's hole added 0.4 to 1.0 eV at a hydroxyl, and took 0.3 to 1.0 eV from a metal with trapped electrons, 0.2 ± 0.1 from a hydride's metal and 0.1 ± 0.2 from an O beside a vacancy. Beside a charged defect that was alone, with no free carriers, the shifts would be roughly 0.2 eV higher for each positive charge and lower for each negative one, which can be 100% of them, and that isn't added. The few drawn atoms leave the zero of the shifts with a hole unsure by about 0.04 eV, or 8% of a shift of 0.5 eV. In five defects' cells, a cutoff of 600 eV or four k-points moved r²SCAN's shifts by at most 0.01 eV, or 2% of their mean size. Between gases, such shifts were within about 5% of those of PySCF with all electrons, though each metal had only two or three gases. No larger cell was tried, and no second code has repeated a film.", "lab_check": "Against hydroxyls' measured O 1s shifts in eight crystalline hydroxides and oxyhydroxides, r²SCAN's were 14% (0.16 eV) off on average, mostly too small, which passes our bar of 25%. LAK's and HSE06's were 12% off. In amorphous InGaZnO₄, ZnGa₂O₄ and ZnAl₂O₄, seven separations of O 1s from a metal's line, less the same in that metal's own oxide, were 92% (0.23 eV) off in r²SCAN, which misses that bar, though the sources themselves scatter by 0.1 to 0.3 eV. The shifts of metal–metal bonds in GaSe and InSe had the right sign and were 33% too small, but are too few for a test. No shift at a vacancy or a hydride was checked.", "series": "XPS shifts: oxygen vacancies in amorphous Ga–Zn oxide (Ga:Zn = 1:1)", "cell": {"name": "cell 7, site 87", "atoms_with_no_defect": "Ga36 Zn36 O90", "side_Å": 12.69, "film's_density_g/cm³": 5.17}, "charge": "+2", "metals_about_the_vacant_site_in_the_perfect_film": "GaZn2", "atoms_within_4_Å_of_the_defect_or_described_below,_by_their_numbers_in_this_cell,_xyz_in_Å": "the vacant site: 0.00 0.00 0.00; O 103: 0.38 -1.97 0.11; Zn 51: 0.95 -1.18 1.95; Zn 44: -1.88 -0.13 1.71; Ga 22: -0.24 -0.40 -2.75; O 100: -1.44 0.90 -2.35; O 119: 1.55 -0.08 -2.50; O 102: -3.00 0.37 0.10; Ga 4: -0.86 -2.80 -0.90; O 114: -0.81 -1.30 2.71; O 127: 1.95 0.63 2.36; O 139: -0.79 3.22 0.17; O 98: 2.74 -1.59 1.11; O 132: -0.21 -2.22 -2.53; O 121: -1.62 1.63 2.47; Ga 17: 2.08 -2.66 -0.20; Ga 35: 3.27 0.17 1.08; Ga 13: 2.61 1.44 -2.05; Ga 11: -3.18 0.71 -1.73; O 116: -2.60 -2.61 -0.48; O 145: 1.44 2.88 -1.85; O 125: 3.50 1.28 -0.40; Zn 54: 0.99 3.81 -0.20", "about_this_form": ["A wider search in r²SCAN has since found a lower form at this site and charge.", "The film doesn't go back once this defect is undone, so its changes include a lasting rearrangement."], "atoms": [{"line": "O 1s of atom 139", "is": "the most changed O within 4 Å", "neighbours_(and_how_many_O_each_metal_has)": "Ga at 1.80 Å (4 O), Zn at 1.91 Å (4 O), Zn at 1.91 Å (4 O)", "from_the_defect_Å": 3.32, "in_the_perfect_film": "Ga at 1.90 Å (4 O), Zn at 1.98 Å (4 O), Zn at 1.99 Å (4 O), Zn at 2.03 Å (4 O)", "moved_from_there_Å": 0.25, "initial-state_shift_in_r²SCAN_eV": -0.39, "of_which_the_change_from_the_perfect_film_eV": -0.86, "shift_with_the_hole_eV": {"r²SCAN": -0.28, "LAK": -0.29, "HSE06": -0.3}}, {"line": "Zn 2p of atom 44", "is": "the most changed metal within 4 Å", "neighbours": "O at 1.88, 1.94, 2.03 and 2.12 Å; nearest metal Ga at 2.81 Å", "from_the_defect_Å": 2.55, "in_the_perfect_film": "O at 1.85, 1.92, 1.99 and 2.03 Å; nearest metal Ga at 2.81 Å", "moved_from_there_Å": 1.79, "initial-state_shift_in_r²SCAN_eV": 0.51, "of_which_the_change_from_the_perfect_film_eV": 0.48, "shift_with_the_hole_eV": {"r²SCAN": 0.42, "LAK": 0.4, "HSE06": 0.44}}], "other_atoms_within_4_Å": {"columns": "the atom (and its neighbours), its distance from the defect in Å, its initial-state shift in r²SCAN, and the change in that from the perfect film, in eV", "rows": ["O 103 (Ga2Zn) 2.01 -0.26 0.09", "Zn 51 (5 O, was 4 O) 2.47 0.07 0.30", "Ga 22 (4 O) 2.79 0.52 0.34", "O 100 (Ga3) 2.90 0.60 -0.18", "O 119 (Ga3) 2.95 0.49 0.28", "O 102 (Ga2Zn2) 3.03 0.62 -0.01", "Ga 4 (4 O) 3.06 0.02 -0.04", "O 114 (GaZn2, was Ga2Zn) 3.11 -0.14 -0.27", "O 127 (Ga2Zn2, was Ga2Zn) 3.12 0.32 0.33", "O 98 (Ga2Zn) 3.35 -0.30 -0.01", "O 132 (Ga2Zn, was Ga3) 3.37 0.44 0.12", "O 121 (Ga2Zn) 3.38 0.02 -0.09", "Ga 17 (4 O) 3.38 -0.09 -0.12", "Ga 35 (4 O) 3.45 0.14 0.05", "Ga 13 (4 O) 3.62 -0.04 0.00", "Ga 11 (4 O) 3.69 0.31 -0.12", "O 116 (GaZn2) 3.71 0.05 0.07", "O 145 (Ga2Zn) 3.72 0.01 -0.07", "O 125 (Ga2Zn) 3.75 0.28 0.02", "Zn 54 (4 O) 3.94 -0.14 -0.24"]}, "initial-state_shifts_in_r²SCAN_of_the_cell's_89_O": {"mean_change_from_the_perfect_film_of_the_13_within_4_Å_eV": -0.05, "greatest_eV": {"here": 0.77, "at_the_same_sites_in_the_perfect_film": 0.78}, "number_over_+0.8_eV": {"here": 0, "at_the_same_sites_in_the_perfect_film": 0}}, "rough_addition_to_the_shifts_beside_the_defect_if_it_were_alone,_with_no_background_or_free_carriers,_as_a_point_charge_in_the_film's_calculated_static_permittivity_eV": 0.49, "mean_seconds_for_one_hole_on_16_vCPUs,_with_the_last_two_starting_from_r²SCAN's_orbitals": {"the start in PBEsol": 183, "r²SCAN": 198, "LAK": 256, "HSE06": 2391}, "run_times": ["r²SCAN ground state, with core levels and field gradients, in VASP, 2 runs (161 to 162 atoms): 645 to 821 s each on 16 vCPUs (AMD EPYC).", "single points with a core hole in r²SCAN, then LAK, then HSE06, in VASP, 2 runs (161 atoms): 2,714 to 3,347 s each on 16 vCPUs (AMD EPYC, Intel Xeon).", "LAK ground state, with core levels and field gradients, in VASP (161 atoms): 658 s on 16 vCPUs (AMD EPYC).", "HSE06 ground state, with core levels and field gradients, in VASP (161 atoms): 4,141 s on 16 vCPUs (AMD EPYC)."]}